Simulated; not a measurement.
{"formula": "K3PrY2Te6", "space_group": "C2/m", "property": "relaxed structure and formation energy", "method": {"name": "r²SCAN+rVV10", "program": "our DFT code"}, "notes": ["A learned potential took the relaxation's first steps, and DFT finished it. No distortion of lower symmetry was looked for, except any that an order of spins or orbitals brings, so the crystal may be unstable against one.", "The values with spin–orbit coupling rest on a further run, with no atom moved. All the others leave it out. In our tests on six compounds, our DFT code and VASP differed by 0.01 eV per atom on average in the coupling's effect on the formation energy.", "The hull is built from a list of measured and predicted phases of these elements, in the same method. Most of those were relaxed by a learned potential and then loosely by DFT, which in a few left the potential's cell as it was.", "A label such as K1 counts that element's sites, in the structure's order.", "The formation energy is relative to bcc K, double hcp Pr, hcp Y (ferromagnetic in r²SCAN+rVV10, unlike the real metal; the moments lower that metal by about 40 meV per Y atom) and trigonal Te.", "Our list of phases has no other structure of this formula, so none was compared.", "Pr is calculated as trivalent, with its 4f electrons held in the core, so their moment and levels are left out. Its PAW file is pslibrary's, regenerated with an added f projector that was set by agreement with VASP.", "Holding 4f in the core leaves false steps in formation energy from one lanthanide to the next. The energy above the hull mostly cancels these steps. A frozen 4f shell overstates the lanthanides' contraction. In our r²SCAN tests against measured cells, insulators' volumes were typically 2% too large with Pr or Nd and 1 to 2% too small with Dy to Tm, against 0.5% too large with Y, La or Lu.", "The gap in r²SCAN+rVV10 is typically 20 to 30% too narrow, by our tests.", "With spin–orbit coupling a gap in r²SCAN+rVV10 is usually too narrow, so it needn't be nearer the real one than the gap without.", "Its values with spin–orbit coupling are our DFT code's without it, plus the changes that VASP finds in r²SCAN, since our DFT code can't add it with our PAW files that hold 4f electrons in the core."], "structure": {"cell": {"a": 7.821, "b": 13.547, "c": 8.517, "beta": 107.85}, "sites": [["K", "2a", 0, 0, 0], ["K", "4g", 0, 0.3363, 0], ["Pr", "2d", 0, 0.5, 0.5], ["Y", "4h", 0, 0.1671, 0.5], ["Te", "4i", 0.229, 0, 0.7138], ["Te", "8j", 0.2428, 0.3289, 0.7149]], "relaxed_in": "r²SCAN+rVV10", "before_relaxation": {"source": "a calculated one from the Alexandria database", "space_group": "C2/m", "cell": {"a": 7.879, "b": 13.65, "c": 8.661, "beta": 107.69}, "sites": [["K", "2a", 0, 0, 0], ["K", "4g", 0, 0.3357, 0], ["Pr", "2d", 0, 0.5, 0.5], ["Y", "4h", 0, 0.167, 0.5], ["Te", "4i", 0.2281, 0, 0.7106], ["Te", "8j", 0.2416, 0.329, 0.7114]]}}, "values": {"formation_energy_eV_per_atom": -1.666, "energy_above_hull_meV_per_atom": 3, "band_gap_eV": 1.56, "gap_is_direct": false, "least_direct_gap_eV": 2.14, "density_g_per_cm3": 4.65, "volume_Å3_per_atom": 35.79, "magnetic_order_without_4f_moments": "none", "formation_energy_with_spin_orbit_eV_per_atom": -1.653, "band_gap_with_spin_orbit_eV": 1.28, "least_direct_gap_with_spin_orbit_eV": 2.02, "dimensions_of_bonding": 3, "is_polar": false, "nearest_neighbours_Å": {"Y–Te": 3.1, "Pr–Te": 3.19, "K–Te": 3.44}, "neighbours": {"K1": "6 Te (2 at 3.44 and 4 at 3.51 Å) [KTe₆ octahedron, angles 80 to 100°]", "K2": "6 Te (2 at 3.46, 2 at 3.49 and 2 at 3.51 Å) [KTe₆ octahedron, angles 79 to 101°]", "Pr": "6 Te at 3.19 Å [PrTe₆ octahedron, angles 87 to 93°]", "Y": "6 Te (2 at 3.10 and 4 at 3.11 Å) [YTe₆ octahedron]", "Te1": "2 Y at 3.11 Å, 1 Pr at 3.19 Å and 3 K (1 at 3.44 and 2 at 3.49 Å)", "Te2": "2 Y at 3.10 and 3.11 Å, 1 Pr at 3.19 Å and 3 K (1 at 3.46 and 2 at 3.51 Å)"}, "lowest_mixture_of_other_formulas": [{"formula": "KYTe2", "space_group": "R-3m", "share_of_atoms": 0.667, "formation_energy_eV_per_atom": -1.666, "structure_is_from": "the Materials Project"}, {"formula": "KPrTe2", "space_group": "R-3m", "share_of_atoms": 0.333, "formation_energy_eV_per_atom": -1.675, "structure_is_from": "the Materials Project"}], "energy_above_that_mixture_meV_per_atom": 3}, "notes_on_the_results": {"notes": ["Through its 6 Te, Pr shares edges with 6 Y. Through its 6 Te, Y shares edges with 3 Pr and 3 Y. That count leaves out K.", "No moments survive from a start with parallel spins.", "The band gap is indirect, from Γ to the zone-boundary point k = (0, 1, 0). The least direct gap lies at a point near k = (0, 0.84, 0). Here k is in the reciprocal axes of the conventional cell.", "In VASP's r²SCAN, the gap with spin–orbit coupling is 1.31 eV, against 1.60 eV without it. Its band edges weren't searched for again with spin–orbit coupling, so its gap with that may be too wide."], "on_the_method": {"known_error": "On compounds with a large volume per atom in our tests, it missed measured formation enthalpies by 0.06 eV per atom and volumes by 1.7% on average. Its competing phases and elements may have used any of our builds. Put on one zero, their energies agreed within 0.13 meV per atom in nine of ten, but about one magnetic run in fifty ended in another state."}}, "run_times": {"relaxation_and_ground_state": ["The learned potential PET-OMat, first guess at the structure, which DFT may not use (12 atoms): 7 s on 4 vCPUs (Intel Xeon).", "Our DFT code, r²SCAN+rVV10 single point (12 atoms, 3×3×3 k-mesh, spin-polarised): 37 s on 4 vCPUs (Intel Xeon).", "Our DFT code, r²SCAN+rVV10 relaxation, 2 runs (12 atoms): 11 s (3×3×3 k-mesh, 6 steps) and 26 s (100 k-points, 2 steps) on 16 vCPUs (Intel Xeon).", "Our DFT code, r²SCAN+rVV10 single point with band energies, 2 runs (12 atoms, 3×3×3 k-mesh): 16 s (bands at 81 k-points) and 16 s (bands at 52 k-points) on 16 vCPUs (Intel Xeon).", "Our DFT code, r²SCAN+rVV10 single point with band energies (12 atoms, 3×3×3 k-mesh, bands at 16 k-points): 30 s on 4 vCPUs (Intel Xeon)."]}}